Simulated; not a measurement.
{"formula": "CaI2", "space_group": "P-3m1", "property": "relaxed structure and ground state", "method": {"name": "BLYP", "program": "dft", "in_general": "The crystal is relaxed with density functional theory in a plane-wave PAW code, using BLYP, a GGA functional, with spin. DFT starts from a learned potential's guess (PET-MAD or PET-OMat) where that lies near the starting structure, and from the starting structure too where the guess goes far. A few collinear magnetic orders are tried wherever a moment survives, and the relaxation keeps the starting symmetry unless such an order lowers it. All this is at 0 K, for perfectly ordered crystals, without zero-point energy, spin–orbit coupling, a Hubbard U or long-range dispersion forces.", "caveats": ["Spin–orbit coupling, which is left out, may narrow this gap. In our tests on 207 iodides, pooled over methods from PBE and r²SCAN to hybrids and G₀W₀, it took 0.2 eV off the gap in the median, and up to 0.5."]}, "caution": "Some of these results are doubtful; see the notes after them.", "values": {"volume_Å3_per_atom": 74.3, "density_g_per_cm3": 2.19, "formation_energy_eV_per_atom": -1.751, "band_gap_eV": 3.99, "least_direct_gap_eV": 4.33, "magnetic_order": "none"}, "structure": {"cell": {"a": 4.66, "c": 11.855}, "sites": [["Ca", "1a", 0, 0, 0], ["I", "2d", "1/3", "2/3", 0.1482]], "relaxed_in": "BLYP", "starting_structure": "a calculated one from the Materials Project", "before_relaxation": {"space_group": "P-3m1", "cell": {"a": 4.529, "c": 7.21}, "sites": [["Ca", "1a", 0, 0, 0], ["I", "2d", "1/3", "2/3", 0.2443]]}}, "notes_on_the_results": {"notes": ["Relaxed CaI₂: space group P-3m1, 3 atoms in the primitive cell, 74.30 Å³ per atom, 2.19 g/cm³", "Neighbours: Ca has 6 I at 3.21 Å [CaI₆ octahedron]. I has 3 Ca at 3.21 Å.", "The strongest bonds, judged by their lengths, form layers.", "DFT ends in this structure from a learned potential's guess, which lay near the starting structure.", "Formation energy: −1.751 eV per atom, from fcc Ca (space group Fm-3m) and solid I₂ (space group Cmce).", "Magnetism: no moments survive from a start with parallel spins.", "Band gap (BLYP): 3.99 eV, indirect, from Γ to L. The least direct gap is 4.33 eV, at a point near k = (0, 0.31, 0.37). Spin–orbit coupling, which is left out, may narrow this gap. In our tests on 207 iodides, pooled over methods from PBE and r²SCAN to hybrids and G₀W₀, it took 0.2 eV off the gap in the median, and up to 0.5. Here k is in the reciprocal axes of the conventional cell."], "on_the_method": {"caveats": ["Its layers, chains or molecules are all but unbound in this functional, so its volume probably depends on where the relaxation stopped."]}}, "run_times": {"this_calculation": ["BLYP single point (3 atoms, 100 k-points, spin-polarised): 2 s on 4 vCPUs (AMD EPYC).", "BLYP relaxation, 3 runs (3 atoms): from 3 s (50 k-points, cell with vacuum, 2 steps) to 49 s (100 k-points, 27 steps) on 4 vCPUs, summing to 87 s.", "BLYP single point with band energies, 3 runs (3 atoms, 50 k-points, cell with vacuum): from 2 s (bands at 30 k-points) to 5 s (bands at 52 k-points) on 4 vCPUs, summing to 9 s.", "Together these used 6.5 vCPU-minutes."]}}